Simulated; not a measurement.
{"formula": "Zn2TeSe", "space_group": "P-4m2", "property": "surface energy and band edges", "of": {"face": "(1 1 2)", "termination": "Zn2TeSe, with Zn2TeSe at 2.07 Å beneath it as cut"}, "method": {"name": "r²SCAN+rVV10 on a slab, with HSE06 for the band edges that are marked so", "program": "dft", "known_error": "In our tests on ten faces, ionisation energies were on average 0.4 eV off in HSE06 and 0.8 in r²SCAN, and up to 1.1 and 1.7 too low (MgO), and seven faces' affinities 0.3 and 0.4 eV off on average, and up to 0.9 and 1.2; the surface energy is untested."}, "notes": ["The cut breaks 4.1 Zn–Se (2.48 Å) and 4.1 Zn–Te (2.60 Å) bonds per nm², for the two new faces together.", "The slab is bare and stoichiometric. A learned potential (PET-OMat) chose its cut and starting positions, from which r²SCAN+rVV10 relaxed it, with its middle held. A reconstruction may have been missed.", "The remaining notes are on the crystal's structure and ground state.", "The gap in r²SCAN+rVV10 is typically 20 to 30% too narrow, by our tests.", "With spin–orbit coupling a gap in r²SCAN+rVV10 is usually too narrow, so it needn't be nearer the real one than the gap without."], "caution": "The crystal's structure or ground state is in some doubt; see the notes after the results.", "structure": {"cell": {"a": 4.152, "c": 5.847}, "sites": [["Zn", "2g", 0, 0.5, 0.2686], ["Te", "1a", 0, 0, 0], ["Se", "1c", 0.5, 0.5, 0.5]], "relaxed_in": "r²SCAN+rVV10", "starting_structure": "an ordered model of a disordered alloy, made by putting other elements into a structure from the Materials Project or the Crystallography Open Database and relaxing it with the learned potential PET-OMat", "slab": {"atoms": 40, "thickness_A": 20.7, "surface_cell": {"a": 5.87, "b": 8.29, "gamma": 90.0}}}, "values": {"surface_energy_J_per_m2": 0.46, "ionisation_energy_eV": 5.52, "electron_affinity_eV": 4.06, "ionisation_energy_hse06_eV": 5.81, "electron_affinity_hse06_eV": 3.82, "gap_at_face_eV": 1.47, "tensile_surface_stress_averaged_over_directions_N_per_m": 0.4, "outer_atoms_move_out_from_slab_middle_A": {"Zn": -0.52, "Te": 0.3, "Se": 0.06}}, "ground_state": {"method": "r²SCAN+rVV10", "program": "dft", "energy_above_hull_meV_per_atom": 25, "magnetic_order": "none"}, "notes_on_the_results": {"notes": ["The values leave out spin–orbit coupling, which takes the crystal's gap from 1.47 to 1.24 eV, and can move both band edges.", "The remaining notes are on the crystal's structure and ground state.", "Another structure of this formula, one from Alexandria in space group I-42d, lies 11 meV per atom below the crystal."]}, "run_times": {"this_property": ["The learned potential PET-OMat, first guess at the structure, which DFT may not use (4 atoms): 7 s on 4 vCPUs (Intel Xeon).", "The learned potential PET-OMat, screening and relaxations of candidate slabs, 3 runs (at most 128 atoms): from 25 s (1 face) to 1.7 min (12 faces) on 16 vCPUs, summing to 2.5 min.", "r²SCAN+rVV10 relaxation in a fixed cell, 6 runs (cell with vacuum): from 12 s (16 atoms, 12 k-points, 4 steps) to 33 s (40 atoms, 6 k-points, 4 steps) on 16 vCPUs (AMD EPYC), summing to 1.9 min.", "r²SCAN+rVV10 single point, 8 runs: from 15 s (8 atoms, 1,200 k-points) to 71 s (32 atoms, 100 k-points, cell with vacuum) on 16 vCPUs (AMD EPYC), summing to 3.5 min.", "r²SCAN+rVV10 single point, 8 runs: from 8 s (4 atoms, 120 k-points) to 40 s (24 atoms, 16 k-points, cell with vacuum) on 4 vCPUs (AMD EPYC), summing to 3.0 min.", "r²SCAN+rVV10 single point with band energies, 3 runs (cell with vacuum): from 39 s (32 atoms, 16 k-points, bands at 24 k-points) to 78 s (40 atoms, 12 k-points, bands at 22 k-points) on 16 vCPUs (AMD EPYC), summing to 2.7 min.", "r²SCAN+rVV10 single point with band energies, 2 runs (4 atoms, bands at 1 k-point): 5 s (64 k-points) and 6 s (245 k-points) on 4 vCPUs (AMD EPYC).", "HSE06 single point with band energies (4 atoms, 245 k-points, bands at 2 k-points): 22 s on 16 vCPUs (AMD EPYC 7R43).", "HSE06 single point, 3 runs (cell with vacuum): from 1.9 min (16 atoms, 9 k-points) to 12 min (28 atoms, 6 k-points) on 16 vCPUs (AMD EPYC), summing to 21 min.", "Together these used 8.7 vCPU-hours.", "These runs were for 3 cuts of its faces together."]}}